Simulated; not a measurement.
{"step": "Ti(CH3CH(CH3)OH)(CH3CH(CH3)O)3(NH)* → Ti(CH3CH(CH3)O)3(NH)* + CH3CH(CH3)OH*", "face": "TiN(100)", "about": "Part of a network of reactions for the thermal atomic layer deposition of TiN on itself. The slab was cut from the crystal at rev-vdW-DF2's lattice (a = 4.230 Å), and is 6.4 Å thick, with its lowest 50% of atoms held and N and Ti outermost. In rev-vdW-DF2 it had the lowest surface energy of 6 endings with the film's own formula, of 6 low-index faces that aren't polar, each in its smallest cell. In rev-vdW-DF2's tests of this slab with Cl, CO and an adatom, a finer k-mesh than the energies' moved an energy of adsorption by up to 0.03 eV (1.4%), a wider cell (where the site was the same) by 0.010 eV (0.5%), and more held layers by 0.12 eV (6.2%), where the percentages are of those energies' mean size. Its low work function can bring the program's warning of density in the vacuum, but 7.5 Å more vacuum moved the energies of NH₃, NH₂ and Br by under 0.001 eV (0.1% of their binding). Vibrations are taken on a rigid slab, so by the reduced mass the stretch of a bond to one of its N, other than H's, can be a quarter or more too low.", "method": "Plane-wave PAW DFT in our DFT code. rev-vdW-DF2 made the structures and vibrations, from starts that learned potentials proposed, and r²SCAN+rVV10, optB88-vdW and RPBE are single points on those structures. optB88-vdW is close kin to rev-vdW-DF2, so their agreement shows little, and RPBE has no dispersion, so it binds large fragments too weakly. A star marks what is adsorbed. Each fragment is alone in its cell on a clean face, where a film that grows is crowded and rough. Energies are electronic, with no zero-point energy unless they say so. The slab is Ti60N60, with its lowest 60 atoms held, in a cell of 1.34 nm² by 27.5 Å, with a dipole correction. Its k-mesh is 2×2 shifted for structures and 2×2 shifted for energies, which are extrapolated from a Gaussian smearing of 0.2 eV. Each energy had a search for lower electronic states. rev-vdW-DF2's also tested for a magnet, and the other methods have spin only where it found one. Wavenumbers are with the slab held still, so by the reduced mass the stretch of a bond to one of its atoms is too low, by up to about half where that atom is much the lighter. Reactants and products are each at their lowest found, and apart, from runs that aren't among those timed here. Atoms count as bonded within 1.22 times the sum of their covalent radii plus 0.1 Å, and hollows of different stacking aren't told apart.", "search": "The learned potential PET-MAD began 18 scans and 40 guesses with the bonds half made, and refined the lowest, which it also tried at 24 other places. Another learned potential climbed from 32 copies of the lowest tops. DFT tried 2 of the lowest paths, and a lower one may exist. Moves between sites and conformers are taken to be faster than the step. One calculator jumped between all these structures, which is the likely cause of any warning on its trajectory's energy.", "known_errors": ["Against 15 barriers of small molecules on Ru, Rh, Ir and NiAl, derived from measurements (three are those of functionals that match molecular beams, one of them RPBE), the mean absolute error was 0.41 eV (46% of the mean size) in rev-vdW-DF2, 0.50 (55%) in r²SCAN+rVV10, 0.35 (39%) in optB88-vdW and 0.16 (18%) in RPBE. On average rev-vdW-DF2 put the 7 from the gas 0.56 eV (77%) too low, the 5 splittings on the surface 0.29 eV (31%) too low and the 3 recombinations 0.28 eV (22%) too high. In rev-vdW-DF2, 29 differences between them of over 0.2 eV (0.87 on average) were 58% off, and 86% had the right sign. So rev-vdW-DF2 missed our pass mark (0.2 eV and 25%, with differences under 50% off and 85% right in sign). RPBE met it. Trends between faces are barely tested. No measured case had a halogen, a precursor or a large ligand, or was on Mo or a silicide.", "In all 26 whole reactions that were checked against tabulated enthalpies (of metal halides, carbonyls and RuO₄), all four methods put the way from the gaseous precursor to the film too far uphill, by a mean 1.6 to 1.9 eV a molecule (47% to 57% of the mean size). Their spread doesn't show this error, and how it's shared among the steps is unknown.", "A random 162 steps were searched again on PET-MAD alone, about three times as hard and from another seed. In rev-vdW-DF2 its top was over 0.1 eV lower (about 14% of a typical barrier) in 24, and that much higher in 11. Only 10 of the lower ones were converged saddles that lead to the products, and those were at most 0.5 eV lower.", "As a test of the program alone, VASP made r²SCAN+rVV10 single points on the same structures for 1099 steps of smaller fragments without spin. Its barriers differed from our DFT code's by a mean 0.004 eV (0.6% of their mean size), and by at most 0.03."], "outcome": "The top is a saddle that was converged on DFT's forces, with a negative curvature along its mode. DFT relaxations from its two sides gave the structures before and after it. Those could stop at 0.05 eV/Å, so either may be a shelf and no true minimum.", "top_above_the_reactants_eV": {"rev-vdW-DF2": 0.42, "r²SCAN+rVV10": 0.46, "optB88-vdW": 0.42, "RPBE": 0.13, "range": "0.33 eV, 92% of their mean size (0.04 eV without RPBE)"}, "reaction_energy_eV": {"rev-vdW-DF2": -0.1, "r²SCAN+rVV10": -0.13, "optB88-vdW": -0.07, "RPBE": -0.26, "range": "0.19 eV, 136% of their mean size (0.06 eV without RPBE)", "signs": "agree"}, "rates": {"about": "By transition-state theory, at kT/h over the highest in free energy of the top and the two sides, with no tunnelling, diffusion or count of equivalent paths. Where two fragments meet, a constant is per site, and is to be multiplied by both coverages. The adsorbate's atoms vibrate harmonically on a rigid slab, with imaginary modes and those under 50 cm⁻¹ raised to that, which understates the entropy of what is loosely bound.", "°C": [200, 300, 400], "forward": {"rev-vdW-DF2_zero_point_change_to_the_top_eV": -0.01, "rev-vdW-DF2_prefactor_over_the_top_at_300_°C_per_s": "9.9e+12", "log10_rate_constant_per_s": {"rev-vdW-DF2": [8.7, 9.5, 10.0], "r²SCAN+rVV10": [8.2, 9.1, 9.7], "optB88-vdW": [8.7, 9.4, 10.0], "RPBE": [11.7, 12.0, 12.2], "range": [3.5, 2.9, 2.5], "range_without_RPBE": [0.5, 0.4, 0.3]}}, "backward": {"rev-vdW-DF2_zero_point_change_to_the_top_eV": 0.01, "rev-vdW-DF2_prefactor_over_the_top_at_300_°C_per_s": "2.3e+12", "log10_rate_constant_per_s": {"rev-vdW-DF2": [6.7, 7.7, 8.4], "r²SCAN+rVV10": [6.0, 7.1, 7.9], "optB88-vdW": [7.0, 7.9, 8.6], "RPBE": [8.1, 8.8, 9.4], "range": [2.1, 1.7, 1.5], "range_without_RPBE": [1.0, 0.8, 0.7]}}}, "in_rev-vdW-DF2": {"apart": {"Ti(CH3CH(CH3)OH)(CH3CH(CH3)O)3(NH)*": "Ti to 1 N and 4 Ti; O to 1 Ti (×3); N to 1 Ti", "Ti(CH3CH(CH3)O)3(NH)*": "Ti to 1 N and 4 Ti; O to 1 Ti (×3); N to 1 Ti", "CH3CH(CH3)OH*": "O to 1 Ti"}, "along_the_path": {"before": {"eV_against_the_top_on_the_structures_mesh": -0.4, "parting_Ti1–O12_Å": 2.52, "bonded": "Ti to 1 N and 4 Ti; O to 1 Ti (×3); N to 1 Ti"}, "top": {"eV_against_the_top_on_the_structures_mesh": 0.0, "parting_Ti1–O12_Å": 3.71, "bonded": "Ti to 1 N and 3 Ti; O to 1 Ti (×2); N to 1 Ti"}, "after": {"eV_against_the_top_on_the_structures_mesh": -0.21, "parting_Ti1–O12_Å": 4.73, "bonded": "Ti to 1 N and 3 Ti; O to 1 Ti (×3); N to 1 Ti"}}, "at_the_top": {"bonds_to_the_slab_Å": {"Ti1–N(s)": [2.13], "Ti1–Ti(s)": [2.87, 3.12, 3.13], "O24–Ti(s)": [2.15], "O46–Ti(s)": [2.09], "N47–Ti(s)": [2.03]}, "own_bonds_Å": {"C2–C6": 1.52, "C6–C8": 1.52, "C6–O12": 1.45, "C14–C18": 1.53, "C18–C20": 1.53, "Ti1–O24": 2.06, "C18–O24": 1.44, "C25–C29": 1.53, "C29–C31": 1.53, "Ti1–O35": 1.87, "C29–O35": 1.41, "C36–C40": 1.53, "C40–C42": 1.53, "Ti1–O46": 2.02, "C40–O46": 1.43, "Ti1–N47": 1.82}, "bader_charge_e": -0.95, "bader_charges_e": {"Ti1": 2.0, "C2": 0.01, "C6": 0.48, "C8": 0.02, "O12": -1.12, "C14": 0.0, "C18": 0.5, "C20": 0.01, "O24": -1.18, "C25": 0.03, "C29": 0.56, "C31": 0.02, "O35": -1.12, "C36": 0.01, "C40": 0.53, "C42": 0.0, "O46": -1.17, "N47": -1.26}, "work_function_eV": {"clean": 3.18, "with_it": 2.77}, "d_band_centre_of_the_bonded_atoms_when_clean_eV": 0.79, "largest_move_of_a_slab_atom_Å": 0.21, "wavenumbers_cm-1": "52i 44 46 50 55 58 65 72 86 92 102 105 109 124 136 145 150 156 165 175 179 189 225 231 234 239 244 247 254 264 276 287 306 308 329 357 361 363 391 396 410 421 431 442 451 467 479 533 546 557 595 679 722 799 804 815 829 888 890 890 899 902 903 907 915 919 920 933 976 1069 1097 1098 1103 1105 1110 1120 1124 1143 1144 1145 1149 1247 1306 1308 1312 1317 1318 1319 1320 1328 1331 1334 1337 1340 1347 1348 1355 1364 1413 1414 1422 1425 1426 1430 1431 1433 1435 1437 1440 1445 1448 1455 1458 1463 2831 2887 2901 2911 2916 2920 2926 2926 2934 2935 2937 2938 2968 2971 2981 2987 2993 2998 3002 3005 3006 3007 3009 3010 3013 3013 3015 3018 3350 3414", "structure_Å": "Ti1 0.00 0.00 2.24; C2 2.79 -2.50 3.58; H3 3.06 -3.21 4.38; H4 1.88 -1.97 3.87; H5 2.58 -3.08 2.67; C6 3.93 -1.52 3.32; H7 4.83 -2.08 3.02; C8 4.25 -0.66 4.53; H9 3.37 -0.07 4.82; H10 4.54 -1.28 5.39; H11 5.08 0.03 4.31; O12 3.64 -0.70 2.17; H13 3.04 0.06 2.38; C14 3.25 2.78 3.16; H15 3.47 3.40 4.04; H16 3.94 1.92 3.17; H17 3.47 3.39 2.26; C18 1.79 2.35 3.17; H19 1.59 1.82 4.11; C20 0.85 3.55 3.09; H21 1.17 4.25 2.29; H22 0.87 4.11 4.03; H23 -0.18 3.22 2.89; O24 1.52 1.39 2.13; C25 0.37 -0.78 6.40; H26 0.57 -1.82 6.11; H27 -0.15 -0.78 7.37; H28 1.34 -0.27 6.53; C29 -0.45 -0.06 5.34; H30 -1.42 -0.59 5.23; C31 -0.75 1.38 5.74; H32 -1.30 1.90 4.93; H33 0.19 1.93 5.93; H34 -1.36 1.41 6.65; O35 0.22 -0.11 4.10; C36 -2.62 -2.67 3.24; H37 -2.95 -1.63 3.23; H38 -2.98 -3.16 4.17; H39 -3.08 -3.21 2.39; C40 -1.10 -2.75 3.15; H41 -0.67 -2.33 4.08; C42 -0.59 -4.18 3.02; H43 0.50 -4.20 2.85; H44 -1.11 -4.71 2.20; H45 -0.80 -4.75 3.95; O46 -0.61 -1.92 2.09; N47 -1.54 0.95 2.08; H48 -2.27 1.31 2.71; Ti(s) -0.82 -2.02 0.02; Ti(s) -1.59 0.95 0.05; Ti(s) 1.40 1.68 0.00; N(s) 0.28 -0.16 0.14"}}, "notes": ["Whatever has over nine atoms other than H is in a wider cell than the rest. Each energy is taken against its own cell's clean slab."], "run_times": ["a search for a fragment's poses with the learned potential PET-MAD (168 atoms): 2,425 s on 16 vCPUs (AMD EPYC).", "a search for a step's saddles with the learned potential PET-MAD (168 atoms): 2,550 s on 16 vCPUs (AMD EPYC).", "rev-vdW-DF2 search for a saddle and its ends in our DFT code, with the learned potential PET-MAD choosing the steps (168 atoms): 1,596 s on 16 vCPUs (AMD EPYC).", "rev-vdW-DF2 relaxation of a slab in our DFT code (120 atoms): 53 s on 16 vCPUs (AMD EPYC).", "rev-vdW-DF2 single point on a slab in our DFT code, with a search for lower electronic states, 3 runs (120 to 168 atoms): 42 to 694 s each on 16 vCPUs (AMD EPYC).", "r²SCAN+rVV10 single point on a slab in our DFT code, with a search for lower electronic states, 2 runs (120 to 168 atoms): 353 to 413 s each on 16 vCPUs (AMD EPYC, Intel Xeon).", "optB88-vdW single point on a slab in our DFT code, with a search for lower electronic states, 2 runs (120 to 168 atoms): 58 to 227 s each on 16 vCPUs (AMD EPYC, Intel Xeon).", "RPBE single point on a slab in our DFT code, with a search for lower electronic states, 2 runs (120 to 168 atoms): 42 to 52 s each on 16 vCPUs (AMD EPYC).", "searches for saddles and their ends with a learned potential, and not DFT (168 atoms): 37 s on one shared H100.", "rev-vdW-DF2 force constants of an adsorbate by finite differences in our DFT code, 8 runs (168 atoms): 949 to 2,113 s each on 16 vCPUs (AMD EPYC, Intel Xeon)."]}